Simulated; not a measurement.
{"formula": "Gd2Ti4O11", "space_group": "C2/c", "property": "surface energy and band edges", "of": {"face": "(1 0 0)", "termination": "O, with Gd at 0.30 Å beneath it as cut"}, "method": {"name": "r²SCAN on a slab, with HSE06 for the band edges that are marked so", "program": "dft", "known_error": "Magnets with a gap are untested, and on ten faces of other crystals ionisation energies were on average 0.8 eV too low in r²SCAN and 0.4 eV off in HSE06, and up to 1.7 and 1.1 too low."}, "notes": ["The slab was started in the crystal's magnetic order, and no other was tried at the face.", "The band edges are the crystal's own, and leave out the face's states in the gap.", "The moments are sizes, for each element's outermost atoms, however deep those lie. Each is within a sphere whose radius is about 0.4 of its atom's shortest bond, so a change in that bond at the face changes the value by that alone.", "The cut breaks 18.8 Gd–O (2.30 to 2.63 Å) bonds per nm², for the two new faces together.", "The slab's atoms weren't shaken in DFT, so any distortion that orders the orbitals at the face may have been missed. In our tests with a U on six faces whose ions have a choice of orbitals, shaking lowered two surface energies, by 12 and 23%.", "The slab is bare and stoichiometric. A learned potential (PET-OMat, with Tb for Gd) chose its cut and starting positions, from which r²SCAN relaxed it, with its middle held. A reconstruction may have been missed.", "The remaining notes are on the crystal's structure and ground state.", "In a wide-gap oxide of Ti, V, Nb, Ta, Mo or W, the gap in r²SCAN is typically 0 to 15% below the measured edge of absorption, by our tests.", "r²SCAN can choose the wrong magnetic order, or give one to a crystal that really has none."], "caution": "The crystal's structure or ground state is in some doubt; see the notes after the results.", "values": {"surface_energy_J_per_m2": 1.01, "ionisation_energy_eV": 7.03, "electron_affinity_eV": 3.4, "ionisation_energy_hse06_eV": 7.78, "electron_affinity_hse06_eV": 2.9, "gap_at_face_eV": 3.29, "filled_surface_states_above_valence_top_eV": 0.34, "tensile_surface_stress_averaged_over_directions_N_per_m": -0.5, "outer_atoms_move_out_from_slab_middle_A": {"O": 0.12}, "moment_within_spheres_of_topmost_atoms_μB": {"Gd": 6.81}, "their_moment_within_spheres_in_the_crystal_μB": {"Gd": 6.86}}, "structure": {"cell": {"a": 13.386, "b": 5.061, "c": 12.589, "beta": 108.85}, "sites": [["Gd", "8f", 0.1976, 0.0071, 0.0939], ["Ti", "8f", 0.0306, 0.4474, 0.9027], ["Ti", "8f", 0.1123, 0.0592, 0.3096], ["O", "4e", 0, 0.3472, 0.25], ["O", "8f", 0.0462, 0.1395, 0.6671], ["O", "8f", 0.0688, 0.347, 0.0564], ["O", "8f", 0.1401, 0.2748, 0.4416], ["O", "8f", 0.1607, 0.2325, 0.9025], ["O", "8f", 0.2212, 0.1764, 0.2757]], "relaxed_in": "r²SCAN", "starting_structure": "a guess, made by putting other elements into another crystal's structure, and relaxing or resizing it with learned potentials", "slab": {"atoms": 102, "thickness_A": 19.0, "surface_cell": {"a": 5.06, "b": 12.59, "gamma": 90.0}}}, "ground_state": {"method": "r²SCAN", "program": "dft", "energy_above_hull_meV_per_atom": 0, "magnetic_order": "antiferromagnetic", "kind_of_order_is_decided_in_this_method": false}, "notes_on_the_results": {"notes": ["The remaining notes are on the crystal's structure and ground state.", "The magnetic order is undecided, since the lowest states are too close to rank with confidence."]}, "run_times": {"this_property": ["The learned potential PET-OMat, first guess at the structure, which DFT may not use (34 atoms): 9 s on 4 vCPUs (Intel Xeon).", "The learned potential PET-OMat, screening and relaxations of candidate slabs, 4 runs: from 1.7 min (at most 96 atoms, 1 face) to 13 min (at most 200 atoms, 9 faces) on 16 vCPUs (AMD EPYC), summing to 22 min.", "r²SCAN relaxation in a fixed cell, 6 runs (spin-polarised, cell with vacuum): from 74 s (34 atoms, 12 k-points, 6 steps) to 8.6 min (102 atoms, 8 k-points, 9 steps) on 16 vCPUs, summing to 19 min.", "r²SCAN single point, 12 runs (spin-polarised): from 18 s (34 atoms, 36 k-points) to 2.6 min (68 atoms, 8 k-points, cell with vacuum) on 16 vCPUs, summing to 13 min.", "r²SCAN single point with band energies, 5 runs (spin-polarised): from 25 s (34 atoms, 16 k-points, bands at 1 k-point) to 4.2 min (68 atoms, 12 k-points, bands at 29 k-points, cell with vacuum) on 16 vCPUs, summing to 11 min.", "HSE06 single point with band energies (34 atoms, 16 k-points, bands at 2 k-points, spin-polarised): 2.0 min on 16 vCPUs (AMD EPYC).", "HSE06 single point, 3 runs (spin-polarised, cell with vacuum): from 1.7 min to 7.1 min (both of those: 68 atoms, 3 k-points) on 16 vCPUs, summing to 11 min.", "Together these used 21 vCPU-hours.", "These runs were for 3 cuts of its faces together."]}}